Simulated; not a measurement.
{"material": "amorphous B₅₆Al₁₈Mg₁₈Si₈ oxide", "nominal_atomic_percent": {"Al": 7.35, "B": 22.86, "Mg": 7.35, "O": 59.18, "Si": 3.27}, "how_its_cells_were_made": "The learned potential PET-MAD-S 1.6 cooled 6 melts of about 99 atoms (starting temperature 2800 to 3400 K) at 78 to 94 K/ps, with its pressure corrected to DFT's, to 45% of their starting temperature, and then to 300 K in a few ps. VASP, in r²SCAN+rVV10 without spin, then relaxed each glass's atoms and volume at 0 K. Springs kept the hot anions from pairing. So fast a quench leaves more disorder than a real glass has, and the composition may really crystallise or unmix.", "cell": "Number 6 of 6. One cell's values scatter about the glass's.", "atoms_in_the_cell": {"Al": 8, "B": 22, "Mg": 7, "O": 58, "Si": 3}, "structure": {"method": "A learned potential's quench, last relaxed in r²SCAN+rVV10 by our DFT code.", "cubic_cell_side_angstrom": 10.281, "positions_angstrom": {"Al": [[1.84, 7.26, 4.51], [4.85, 6.41, 7.63], [0.34, 4.43, 9.03], [1.61, 10.15, 9.2], [6.51, 2.11, 6.49], [10.12, 9.46, 7.28], [5.4, 1.55, 3.88], [2.56, 2.59, 9.23]], "B": [[7.89, 3.41, 8.23], [5.23, 5.29, 5.07], [1.19, 1.74, 7.48], [5.43, 5.42, 9.8], [5.16, 3.3, 8.33], [2.46, 8.04, 7.24], [8.72, 8.56, 4.89], [6.48, 9.79, 10.15], [6.0, 9.84, 7.57], [0.01, 5.8, 6.48], [1.94, 1.28, 1.41], [3.28, 9.6, 1.18], [2.78, 4.74, 0.79], [0.75, 4.72, 4.36], [0.32, 1.16, 3.01], [0.42, 2.4, 5.11], [9.46, 6.27, 0.62], [10.19, 9.06, 3.13], [9.13, 5.21, 2.73], [9.62, 8.46, 9.55], [6.12, 0.93, 1.81], [4.89, 9.46, 5.44]], "Mg": [[7.24, 7.66, 9.16], [5.8, 2.82, 0.31], [6.36, 5.22, 2.45], [7.14, 8.53, 2.46], [8.11, 3.71, 4.92], [3.59, 7.51, 10.05], [3.42, 1.84, 6.06]], "O": [[4.71, 0.51, 5.24], [6.03, 9.41, 8.89], [10.21, 3.68, 5.1], [6.2, 0.75, 0.43], [3.83, 2.43, 4.08], [10.13, 1.51, 4.24], [0.8, 5.96, 5.29], [0.13, 5.14, 3.16], [4.05, 8.62, 1.76], [5.0, 4.81, 8.57], [6.7, 2.29, 4.77], [3.14, 5.99, 0.74], [0.51, 5.63, 7.68], [9.67, 9.04, 5.68], [5.22, 9.06, 6.74], [3.0, 9.4, 10.15], [0.92, 8.3, 3.45], [2.09, 4.28, 4.25], [1.76, 1.38, 0.06], [6.62, 3.04, 8.79], [0.31, 9.19, 10.07], [7.88, 3.19, 6.86], [6.22, 0.06, 2.83], [2.52, 1.18, 7.94], [7.58, 7.9, 5.26], [4.83, 4.72, 3.86], [4.46, 5.76, 6.03], [6.78, 0.55, 7.17], [5.42, 6.78, 9.59], [8.92, 5.84, 6.2], [6.66, 6.75, 7.43], [7.13, 8.86, 0.55], [3.25, 3.88, 1.85], [0.02, 5.35, 0.23], [2.46, 8.03, 5.91], [2.89, 0.41, 1.92], [2.09, 4.09, 10.05], [0.21, 0.77, 7.87], [1.14, 3.01, 8.15], [8.93, 8.76, 8.36], [8.89, 3.84, 8.95], [4.8, 8.59, 4.43], [5.76, 2.2, 2.16], [9.05, 7.3, 10.06], [1.16, 1.97, 2.31], [8.09, 4.45, 3.12], [5.84, 7.08, 2.7], [1.37, 1.92, 5.98], [4.96, 2.86, 6.99], [5.91, 4.76, 0.58], [4.33, 2.67, 9.32], [8.85, 8.7, 3.5], [3.17, 6.81, 3.5], [6.65, 5.4, 5.17], [1.48, 8.85, 7.84], [3.37, 7.36, 8.04], [10.27, 10.24, 2.45], [8.78, 6.25, 1.83]], "Si": [[3.41, 3.88, 3.45], [7.46, 6.51, 6.07], [4.41, 7.72, 3.11]]}}, "density": {"method": "The volume that VASP's r²SCAN+rVV10 gave after the learned potential's quench.", "known_error": "It was 4% from the measured density (root mean square) in 45 oxide glasses and dense films.", "g_per_cm3": 2.5}, "thermal_conductivity": {"method": "Calculated by the harmonic theory of Allen and Feldman, in r²SCAN+rVV10 without spin, by our plane-wave PAW DFT code. That relaxed the cell's atoms again at its volume, to 0.003 eV/Å, and found its force constants by perturbation theory, at 500 eV and Γ. They were interpolated to 4×4×4 wavevectors, with the long-ranged forces of the Born charges. A mode's diffusivity sums its couplings to the others by the heat flux, and we gave that sum's delta function a Gaussian's standard deviation of 1.7 meV, which is four spacings of the lower half of the modes. The modes have Bose–Einstein statistics, and the structure is frozen at every temperature. Anharmonicity, the long free paths of sound waves, any electrons' heat and a film's interfaces are left out.", "known_error": "It usually reads low, and it failed its check on films. For about 55 bulk oxide glasses at room temperature, it gave a median 0.8 of the measured value, and 0.65 to 1.1 for eight in ten. About a quarter of those were measured as diffusivities, which we multiplied by our own heat capacities. For 19 oxide and nitride films the median was 0.8 too, but that range was 0.5 to 1.6, and it predicted the changes between one laboratory's films no better than assuming none. In–Zn and In–Ga–Zn oxides read 0.45 to 0.75, and no oxide of Hf or Zr could be checked. Other temperatures are nearly unchecked, and the cold values can be much lower still, as Si₃N₄'s was at 100 K.", "at_300_k_w_per_m_k": 0.911, "along_x_y_and_z_at_300_k_w_per_m_k": [0.823, 0.823, 1.09], "by_temperature_w_per_m_k": {"100 K": 0.436, "150 K": 0.618, "200 K": 0.748, "250 K": 0.841, "300 K": 0.911, "400 K": 1.01, "500 K": 1.07, "600 K": 1.11}}, "dielectric_response": {"method": "Perturbation theory in r²SCAN+rVV10 by our DFT code, on a shifted 2×2×2 mesh, with the ions' part from the harmonic modes at Γ. One soft mode can dominate that part in a cell.", "known_error": "These weren't themselves checked against measurements. In 356 oxide cells both constants were a median 2% above those of a method in VASP, whose static constant erred by about 25% against measured oxides. That one was 1.6 to 1.8 times too high for five of nine films with much La or Zr, and only 0.4 to 0.6 of the four highest measured constants, those of Nb₂O₅, SrTa₂O₆, LaLuO₃ and a bismuth borate.", "electronic_dielectric_constant": 2.46, "static_dielectric_constant": 5.6, "mean_born_charges_e": {"Al": 2.8, "B": 2.19, "Mg": 2.07, "O": -1.64, "Si": 3.33}}, "run_times": ["r²SCAN+rVV10 relaxation, perturbation theory with a field and Allen–Feldman sums in our DFT code (98 atoms): 336 s on 16 vCPUs (AMD EPYC)."]}